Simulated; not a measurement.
{"formula": "Pr2Fe2Si2C", "space_group": "C2/m", "property": "Bader charges", "method": {"name": "r²SCAN, with Bader's analysis of the density", "program": "our DFT code", "known_error": "In our tests on ten compounds of lanthanides with 4f in the core, our DFT code's charge on the lanthanide was 0.03 to 0.08 e higher than VASP's, and no other element's differed by more."}, "notes": ["A Bader charge is not an oxidation state: in a salt it's usually smaller, and in an alloy it also counts how the atoms share the space.", "Our own script averages the atoms' charges, and gives any maximum of the density on a bond between two like atoms of a non-metal or metalloid to those atoms.", "Electrons between the atoms, as in an electride, count as an atom's unless the density has a maximum there.", "The remaining notes are on the crystal's structure and ground state.", "Pr is calculated as trivalent, with its 4f electrons held in the core, so their moment and levels are left out. Its PAW file is pslibrary's, regenerated with an added f projector that was set by agreement with VASP.", "r²SCAN can give a metal moments that are too large, or that the real one lacks, and can choose the wrong order."], "caution": "The crystal's structure or ground state is in some doubt; see the notes after the results.", "values": {"mean_charges_e": {"Pr": 1.56, "Fe": -0.07, "Si": -0.78, "C": -1.42}, "mean_basin_volumes_Å3": {"Pr": 20.0, "Fe": 13.7, "Si": 21.1, "C": 13.5}}, "structure": {"cell": {"a": 11.096, "b": 4.061, "c": 7.111, "beta": 129.77}, "sites": [["Pr", "4i", 0.4426, 0, 0.7022], ["Fe", "4i", 0.1938, 0, 0.0906], ["Si", "4i", 0.1778, 0, 0.7433], ["C", "2a", 0, 0, 0]], "relaxed_in": "r²SCAN", "starting_structure": "a calculated one from the Open Quantum Materials Database"}, "ground_state": {"method": "r²SCAN", "program": "our DFT code", "energy_above_hull_meV_per_atom": 0, "magnetic_order_without_4f_moments": "antiferromagnetic"}, "notes_on_the_results": {"notes": ["The remaining notes are on the crystal's structure and ground state.", "In its magnetic order, a distortion strains the crystal by up to 0.4% and shifts atoms by up to 0.03 Å, which is averaged out in the structure that is given."]}, "run_times": {"this_property": ["Our DFT code, r²SCAN single point with Bader charges (14 atoms, 420 k-points, spin-polarised): 77 s on 16 vCPUs (AMD EPYC)."]}}